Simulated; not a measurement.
{"step": "the O vacancy + H₂ → 2 H on its cations", "site": "a vacancy of O", "place": "0.6 Å into the amorphous In₂O₃ from interface 1, amorphous In₂O₃ under amorphous HfO₂", "stack": "amorphous HfO₂ on amorphous In₂O₃", "series": ["the reactions of one O vacancy (at O237, a vacancy of O) in a stack of amorphous HfO₂ on amorphous In₂O₃, by the reagent", "the step the O vacancy + H₂ → 2 H on its cations, at the O vacancy of amorphous In₂O₃ in a stack of amorphous HfO₂ on amorphous In₂O₃, by its depth at interface 1, amorphous In₂O₃ under amorphous HfO₂"], "model": "The clean cell has 250 atoms and is 11.0 × 11.0 Å in the plane. It repeats 14 Å of amorphous In₂O₃ and 12 Å of amorphous HfO₂, with no vacuum. The periodic stack has 14 Å of amorphous In₂O₃ and 12 Å of amorphous HfO₂, with two abrupt interfaces and no hydrogen. Both glasses were melted and quenched together, with walls to keep their cations from mixing, on the learned potential NEP89, and then annealed on the learned potential PET-MAD, while a restraint kept the layers from polarising along the normal. This one was chosen from 8 that r²SCAN relaxed, by their energies, gaps, built-in fields and odd coordinations. r²SCAN aged it by keeping whichever of 420 local disturbances lowered it without ordering the glass further, and relaxed its atoms and its period at a fixed area. It is one model of many possible local structures.", "method": "Plane-wave PAW DFT in our DFT code, with waves that fade out about a cutoff of 510 eV and end at 561, the one k-point (¼, ¼, ¼) and 0.01 eV of Gaussian smearing. A model of springs sketched routes for this step, with its possible partners and the sides from which they meet. A learned potential followed those, and proposed 2 routes. The meta-GGA r²SCAN took a single point at each one's top, and relaxed the ends of each, with all atoms free in a fixed lattice. It ran a climbing-image nudged elastic band of five inner images on 2 of them, and the one with about the lowest top is given, with a preference for the named bonds and for low ends. The screened hybrid HSE06 then relaxed that route's ends and band again. The values in the double range-separated hybrid HISS are single points on HSE06's structures. The values in r²SCAN+rVV10 and the GGA RPBE are single points on r²SCAN's structures. The periodic images of each stage's fitted dipole are removed by this study's own model of layered dielectrics. Every functional's start, top and end were solved with a search for lower electronic states. This is one step at one site of one model, and another mechanism can be lower. The energies have no vibrations, tunnelling or temperature.", "known_errors": "Against 10 measured activation energies of H₂'s reaction with dangling bonds and of the H's loss, with zero-point terms, HSE06 was 0.35 eV off on average (16% of their size). That missed our marks, but beat predicting no change between like cases. The others' mean misses were: HISS 0.36 eV (17%), r²SCAN 0.39 eV (18%). At the Si and Ge of a channel, its barriers counted from H₂ in the gas were on average 0.33 eV too low (21%), and its energies to free an H atom 0.48 eV too high (18%). Some of the measured barriers count from H₂ dissolved in the oxide, which could move that first error by 0.1 eV (6%) either way. Those are all in Si, SiGe, SiC or SiO₂, and no other material's, passivant's or step's energy was checked. In 162 cases drawn at random, a wider search from another seed found a top over 0.1 eV lower in r²SCAN for 11, by up to 1.05 eV (65% of its barrier). In 124 cases, VASP's r²SCAN barrier on the same structures differed by 0.01 eV on average (0.9%). A site alone was relaxed once from the clean stack's structure, with no search for lower forms. ", "notes": ["The two paths differ in whether O129–Hf131 and In3–H252 change, so some of the functionals' spread may come from that."], "conventions": "The reaction energy is the end's less the start's. Each is this route's own local minimum, with the reactants or the products side by side, and their lowest form can lie well under it. Atoms keep their numbers in the clean stack, but for added ones and the site's own H, which follow those, and z runs across the layers. Each near atom is given in one periodic image, so a bond may cross the cell's edge. An IAO charge is an atom's charge in our DFT code's intrinsic atomic orbitals.", "bonds_in_HSE06": {"broken": ["In3–In31", "In12–O220", "O129–Hf131", "Hf139–O224", "H251–H252"], "formed": ["In3–H251", "In12–H252", "In31–H251", "Hf139–O220"]}, "barrier_eV": {"HSE06": 1.18, "HISS": 1.22, "r²SCAN": 1.13, "r²SCAN+rVV10": 1.12, "RPBE": 1.21}, "reverse_barrier_eV": {"HSE06": 1.11, "HISS": 1.35, "r²SCAN": 1.01, "r²SCAN+rVV10": 1.01, "RPBE": 0.73}, "reaction_energy_eV": {"HSE06": 0.08, "HISS": -0.13, "r²SCAN": 0.12, "r²SCAN+rVV10": 0.12, "RPBE": 0.47}, "eV over the neutral site alone and H₂ in the gas": {"start": {"HSE06": 0.68, "HISS": 0.62, "r²SCAN": 0.61, "r²SCAN+rVV10": 0.49, "RPBE": 1.06}, "top": {"HSE06": 1.87, "HISS": 1.84, "r²SCAN": 1.73, "r²SCAN+rVV10": 1.61, "RPBE": 2.26}, "end": {"HSE06": 0.76, "HISS": 0.49, "r²SCAN": 0.72, "r²SCAN+rVV10": 0.6, "RPBE": 1.53}}, "agreement_of_the_functionals": {"spread_of_the_barrier": "0.10 eV, or 8% of HSE06's barrier", "all_give_the_reaction_energy_one_sign": false}, "paths": {"HSE06": {"distance_along_it_angstrom": [0.0, 0.91, 1.98, 3.2, 4.34, 5.58, 6.93], "uncorrected_energy_eV": [0.0, 0.21, 1.19, 0.52, 0.38, 0.08, 0.08], "lengths_angstrom": {"In3–In31": [2.84, 2.88, 3.14, 3.44, 3.41, 3.3, 3.38], "In3–H251": [2.79, 2.43, 2.09, 1.93, 1.96, 1.96, 1.97], "In3–H252": [2.93, 2.83, 2.7, 2.64, 2.46, 2.2, 2.22], "In12–O220": [2.17, 2.18, 2.21, 2.23, 2.37, 3.15, 3.17], "In12–H252": [2.64, 2.55, 2.75, 2.11, 1.88, 1.87, 1.87], "In31–H251": [2.88, 2.54, 2.03, 1.79, 1.79, 1.79, 1.79], "O129–Hf131": [2.53, 2.67, 2.7, 2.73, 2.74, 2.79, 2.91], "Hf139–O220": [3.59, 3.57, 3.53, 3.4, 2.97, 2.27, 2.22], "Hf139–O224": [2.15, 2.13, 2.12, 2.12, 2.15, 2.18, 3.13], "Hf139–H251": [3.94, 3.66, 3.46, 3.57, 3.64, 3.72, 3.67], "H251–H252": [0.75, 0.75, 1.13, 2.36, 2.63, 2.87, 2.85]}}, "r²SCAN": {"distance_along_it_angstrom": [0.0, 1.57, 1.87, 2.98, 4.48, 6.21, 8.0], "uncorrected_energy_eV": [0.0, 0.04, 0.06, 0.03, 1.14, 0.47, 0.12], "lengths_angstrom": {"In3–In31": [2.84, 2.85, 2.84, 2.85, 3.16, 3.43, 3.37], "In3–H251": [2.77, 2.5, 2.52, 2.66, 2.08, 1.96, 1.97], "In3–H252": [2.91, 2.57, 2.54, 2.86, 2.71, 2.52, 2.15], "In12–O220": [2.18, 2.21, 2.2, 2.18, 2.21, 2.29, 3.19], "In12–H252": [2.62, 2.37, 2.34, 2.52, 2.81, 1.92, 1.89], "In31–H251": [2.91, 3.15, 3.06, 2.85, 2.0, 1.79, 1.79], "Hf139–O220": [3.61, 3.64, 3.63, 3.61, 3.53, 3.16, 2.25], "Hf139–O224": [2.17, 2.19, 2.18, 2.16, 2.14, 2.15, 2.95], "Hf139–H251": [3.98, 3.98, 4.04, 3.99, 3.48, 3.61, 3.73], "H251–H252": [0.75, 0.75, 0.75, 0.75, 1.18, 2.54, 2.83]}}}, "hydrogen's_vibrations_in_r²SCAN": {"moving_atoms_with_all_others_held": ["H251", "H252"], "harmonic_modes_per_cm": {"start": [245, 536, 637, 672, 755, 4171], "top": ["910i", 557, 669, 904, 1190, 1310], "end": [515, 551, 815, 956, 1261, 1653], "H₂ in the gas": [4437]}, "zero_point_energy_to_add_eV": {"barrier": {"H": -0.148, "D": -0.105}, "top_over_H₂_in_the_gas": {"H": 0.01, "D": 0.01}, "reverse_barrier": {"H": -0.07, "D": -0.049}, "reaction_energy": {"H": -0.078, "D": -0.055}}}, "rates": {"about": "Estimates as (kT/h) exp(−barrier/kT), with any zero-point term above, and with no entropy or tunnelling. They are for atoms that already lie as at that end, so the supply of a reactant isn't in them. A barrier under 0.15 eV has none, nor has a path with no top between its ends, or an end that is held or that lies over a dip. The isotope ratio is from the harmonic partition functions of the modes above. An error of 0.1 eV is a factor of 18 at 125 °C, and of 6 at 400 °C.", "forward at 125 °C": {"log10_per_second": {"HSE06": -0.1, "HISS": -0.7, "r²SCAN": 0.5, "r²SCAN+rVV10": 0.6, "RPBE": -0.5}, "spread_in_decades": 1.3, "rate_over_that_with_D_for_every_moving_H": 4.8}, "forward at 400 °C": {"log10_per_second": {"HSE06": 5.4, "HISS": 5.1, "r²SCAN": 5.8, "r²SCAN+rVV10": 5.9, "RPBE": 5.2}, "spread_in_decades": 0.8, "rate_over_that_with_D_for_every_moving_H": 2.9}, "reverse at 125 °C": {"log10_per_second": {"HSE06": -0.2, "HISS": -3.3, "r²SCAN": 1.0, "r²SCAN+rVV10": 1.0, "RPBE": 4.6}, "spread_in_decades": 7.9, "rate_over_that_with_D_for_every_moving_H": 2.0}, "reverse at 400 °C": {"log10_per_second": {"HSE06": 5.4, "HISS": 3.6, "r²SCAN": 6.1, "r²SCAN+rVV10": 6.1, "RPBE": 8.2}, "spread_in_decades": 4.6, "rate_over_that_with_D_for_every_moving_H": 1.6}}, "electrons_in_HSE06": {"gap of amorphous In₂O₃, eV": 2.04, "start": {"iao_charges": {"H251": 0.01, "H252": 0.04, "In31": 0.77, "Hf139": 1.59, "In3": 0.87}, "localised orbitals over the valence edge of amorphous In₂O₃": [{"eV": 1.22, "spin": "both", "filling": 1.0, "largest_shares": {"In31": 0.22, "In3": 0.18, "O185": 0.1, "O220": 0.09}}]}, "top": {"iao_charges": {"H251": -0.01, "H252": -0.18, "In31": 0.88, "Hf139": 1.61, "In3": 1.07}, "localised orbitals over the valence edge of amorphous In₂O₃": [{"eV": 1.43, "spin": "both", "filling": 1.0, "largest_shares": {"H252": 0.24, "H251": 0.14, "In31": 0.11, "O173": 0.06}}]}, "end": {"iao_charges": {"H251": -0.18, "H252": -0.23, "In31": 1.04, "Hf139": 1.61, "In3": 1.12}, "localised orbitals over the valence edge of amorphous In₂O₃": [{"eV": 0.21, "spin": "both", "filling": 1.0, "largest_shares": {"H252": 0.29, "O220": 0.16, "O111": 0.1, "O107": 0.05}}]}}, "ends_in_HSE06": {"start": [{"atom": "H251", "bonds_angstrom": {"H252": 0.752}}, {"atom": "H252", "bonds_angstrom": {"H251": 0.752}}, {"atom": "In31", "bonds_angstrom": {"O224": 2.158, "O190": 2.174, "O191": 2.201, "O56": 2.25, "In3": 2.841}}, {"atom": "Hf139", "bonds_angstrom": {"O197": 1.919, "O107": 2.045, "O224": 2.154, "O113": 2.161, "O243": 2.19, "O250": 2.386}}, {"atom": "In3", "bonds_angstrom": {"O220": 2.067, "O217": 2.113, "O120": 2.209, "O185": 2.494, "In31": 2.841}}], "end": [{"atom": "H251", "bonds_angstrom": {"In31": 1.786, "In3": 1.973}, "bond_angles_degrees": [128.3]}, {"atom": "H252", "bonds_angstrom": {"In12": 1.869}}, {"atom": "In31", "bonds_angstrom": {"H251": 1.786, "O224": 2.093, "O56": 2.109, "O190": 2.109, "O191": 2.17}}, {"atom": "Hf139", "bonds_angstrom": {"O197": 1.983, "O107": 2.072, "O113": 2.077, "O250": 2.166, "O220": 2.217, "O243": 2.224}}, {"atom": "In3", "bonds_angstrom": {"H251": 1.973, "O220": 2.029, "O217": 2.08, "O120": 2.168, "O185": 2.356}}]}, "near_atoms_in_HSE06_angstrom": {"start": {"H252": [0.43, -0.11, 0.43], "H251": [-0.05, 0.41, 0.17], "In5": [1.46, 1.7, -1.09], "O107": [1.6, -1.44, 1.31], "O173": [-0.52, 2.22, -0.77], "In3": [-2.15, -1.43, 0.02], "In12": [1.55, -2.17, -0.78], "O220": [-0.55, -2.64, -0.47], "O61": [2.53, -0.15, -1.05], "O128": [0.58, 0.79, -2.93], "In31": [-1.79, 0.03, 2.43], "In30": [-1.47, 1.21, -2.38], "O191": [-0.46, 1.77, 2.54], "O217": [-2.76, -0.18, -1.57], "O202": [2.61, 2.05, 0.55], "In24": [3.07, 0.09, 1.23], "In38": [-1.1, 3.08, 1.07], "O224": [-0.17, -0.56, 3.73], "Hf139": [0.67, -2.35, 2.89], "O90": [-3.17, 2.39, 0.68], "O111": [1.8, -2.48, -2.84], "O185": [-4.21, -1.25, 1.41], "O113": [-0.19, -4.21, 2.2], "O190": [-2.88, -1.4, 3.66], "O120": [-3.64, -2.96, -0.52], "In13": [-4.54, 0.79, 1.27], "O56": [-3.53, 1.3, 3.08], "O197": [2.02, -1.9, 4.17], "O243": [-0.78, -3.09, 4.36], "O250": [2.39, -3.99, 2.61], "Hf149": [-1.89, -1.74, 5.35], "Hf131": [-3.99, 1.46, 5.34], "O129": [-5.01, -0.82, 4.94]}, "top, those over 0.1 Å from the start": {"H252": [0.0, 0.0, 0.0], "H251": [-0.87, -0.17, 0.7], "In5": [1.16, 1.28, -0.82], "O173": [-0.6, 2.4, -0.84], "In3": [-2.23, -1.52, -0.14], "O220": [-0.59, -2.67, -0.38], "O61": [2.62, -0.25, -1.08], "In31": [-1.76, 0.12, 2.5], "O202": [2.6, 1.95, 0.49], "O224": [-0.08, -0.55, 3.68], "O185": [-3.97, -1.23, 1.28], "O120": [-3.67, -3.06, -0.59], "O197": [2.21, -1.85, 4.03], "O129": [-5.02, -0.96, 4.89]}, "end, those over 0.1 Å from the start": {"H252": [-0.22, -1.34, -1.22], "H251": [-1.49, -0.11, 1.02], "O107": [1.64, -1.44, 1.15], "O173": [-0.52, 1.94, -0.69], "In3": [-2.14, -1.58, -0.12], "In12": [1.51, -1.98, -0.94], "O220": [-0.93, -2.87, 0.88], "O61": [2.6, -0.08, -1.21], "In31": [-1.81, 0.17, 2.75], "In30": [-1.46, 1.09, -2.36], "O191": [-0.35, 1.77, 2.62], "In38": [-1.09, 2.91, 1.07], "O224": [-0.41, -0.39, 4.2], "Hf139": [0.65, -2.74, 2.42], "O111": [1.85, -2.5, -2.96], "O185": [-3.99, -1.25, 1.3], "O113": [-0.08, -4.68, 2.29], "O120": [-3.67, -3.05, -0.6], "O197": [1.81, -1.99, 3.85], "O243": [-0.8, -3.09, 4.07], "O250": [2.36, -4.08, 2.43], "Hf149": [-1.73, -1.71, 5.24], "Hf131": [-3.96, 1.54, 5.44], "O129": [-5.09, -1.1, 4.93]}}, "other_routes_in_r²SCAN": ["Its top lies 0.31 eV over the given one's."], "in_a_second_code_eV": {"about": "r²SCAN single points on the same structures, over the start and uncorrected.", "VASP 6.6.1": {"top": 1.15, "end": 0.1}, "our DFT code": {"top": 1.14, "end": 0.12}}, "run_times": ["r²SCAN relaxation in our DFT code (250 atoms): 114 s on 16 vCPUs (AMD EPYC).", "r²SCAN single point with a search for lower states in our DFT code, 5 runs (249 to 251 atoms): 163 to 259 s each on 32 vCPUs (AMD EPYC, Intel Xeon).", "searches for saddles and their ends with a learned potential, and not DFT (251 atoms): 132 s on one shared H100.", "r²SCAN single point in our DFT code, 2 runs (251 atoms): 84 to 97 s each on 16 vCPUs (AMD EPYC, Intel Xeon).", "r²SCAN relaxation of a reaction's end in our DFT code, 5 runs (249 to 251 atoms): 186 to 305 s each on 16 vCPUs (AMD EPYC, Intel Xeon).", "r²SCAN elastic band in our DFT code, 2 runs (251 atoms): 826 to 1,059 s each on 32 vCPUs (AMD EPYC).", "HSE06 relaxation in our DFT code (250 atoms): 29 s on one H200.", "HSE06 single point with a search for lower states in our DFT code, 5 runs (249 to 251 atoms): 55 to 71 s each on one H200.", "HSE06 relaxation of a reaction's end in our DFT code, 3 runs (249 to 251 atoms): 24 to 25 s each on one H200.", "HSE06 elastic band in our DFT code (251 atoms): 206 s on one H200.", "HISS single point with a search for lower states in our DFT code, 5 runs (249 to 251 atoms): 73 to 121 s each on one H200.", "RPBE single point with a search for lower states in our DFT code, 5 runs (249 to 251 atoms): 89 to 139 s each on 32 vCPUs (AMD EPYC, Intel Xeon).", "r²SCAN+rVV10 single point with a search for lower states in our DFT code, 5 runs (249 to 251 atoms): 93 to 315 s each on 32 vCPUs (AMD EPYC, Intel Xeon).", "r²SCAN displacements of hydrogen in our DFT code, 3 runs (251 atoms): 530 to 898 s each on 16 vCPUs (AMD EPYC, Intel Xeon)."]}